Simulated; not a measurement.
{"formula": "ZnZrF6", "space_group": "R-3", "property": "orbital make-up of the electronic states", "method": {"name": "r²SCAN, with Löwdin's projections of the states", "program": "our DFT code", "known_error": "In our tests on 61 crystals, our DFT code and VASP agreed within 0.05 eV on a centre and 1 point on a share nine times in ten, but another choice of orbitals often changes a share by 10 to 60% of itself, and typically moves a centre by 0.1 eV, or by 0.3 for an early metal's d and 0.7 for a metal's p."}, "notes": ["Our DFT code projects the states on free atoms' orbitals, made orthogonal by Löwdin's method, and our own script averages over energy, so counts and shares are approximate.", "A shell's centre is the mean energy of the middle 80% of its filled states, over all its element's atoms, and its marks are the means around their 10% and 90% points. Its count includes its share of the bonds, so a formally empty shell has one too.", "What a shell has below the lowest energy that is counted, as in the 2s bands of N, O and F, is left out, so its count can be short.", "In our tests against measurement (in arXiv:1505.05245 and arXiv:2007.11150), r²SCAN put the d states of Zn and Cd 1.6 to 3.2 eV too high.", "Energies are from the valence-band top, and states are counted down to −12 eV, or −17 for Zn 3d. A shell may have gaps between its marks, so its centre is a mean and needn't be a level. Weight in a distant band can pull a mark far out, and the centre too.", "The shares of the highest filled and the lowest empty state are means over any states that are degenerate with them. Those within 0.3 eV can differ, since a flatter band nearby can outweigh that state.", "The rest of the states lies in shells that aren't named, such as most elements' outer s, or in no orbital, as between the atoms. Most metals' empty p shells aren't projected on, so their neighbours' counts and shares take in part of that weight.", "The remaining notes are on the crystal's structure and ground state.", "The gap of a halide in r²SCAN is typically 25 to 35% too narrow, by our tests."], "values": {"filled_shells": {"Zn 3d": {"electrons_per_atom": 10.0, "centre_eV": -2.16, "lower_mark_eV": -4.0, "upper_mark_eV": -0.2}, "Zr 4d": {"electrons_per_atom": 1.5, "centre_eV": -3.09, "lower_mark_eV": -4.6, "upper_mark_eV": -1.6}, "F 2p": {"electrons_per_atom": 5.6, "centre_eV": -2.15, "lower_mark_eV": -4.0, "upper_mark_eV": -0.9}}, "shares_within_0.3_eV_of_the_valence_band_top_percent": {"F 2p": 51, "Zn 3d": 46, "Zr 4d": 1, "the rest": 2}, "shares_within_0.3_eV_of_the_conduction_band_bottom_percent": {"Zr 4d": 81, "F 2p": 14, "the rest": 5}, "shares_of_the_highest_filled_state_percent": {"F 2p": 53, "Zn 3d": 45, "the rest": 2}, "shares_of_the_lowest_empty_state_percent": {"Zr 4d": 79, "F 2p": 9, "the rest": 11}}, "structure": {"cell": {"a": 5.379, "c": 14.042}, "sites": [["Zn", "3a", 0, 0, 0], ["Zr", "3b", 0, 0, 0.5], ["F", "18f", 0.0004, 0.4009, 0.7503]], "relaxed_in": "r²SCAN", "starting_structure": "a calculated one from the Open Quantum Materials Database"}, "ground_state": {"method": "r²SCAN", "program": "our DFT code", "energy_above_hull_meV_per_atom": 15, "magnetic_order": "none"}, "run_times": {"this_property": ["Our DFT code, r²SCAN single point with density of states (8 atoms, 6×6×6 k-mesh, 13×13×13 k-mesh for the density of states): 12 s on 16 vCPUs (AMD EPYC)."]}}